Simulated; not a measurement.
{"formula": "AlN", "crystal": "AlN", "space_group": "P6_3mc", "property": "how much a point defect lowers the lattice thermal conductivity", "of": {"defect": "Mg between the atoms", "charge": 2, "unpaired_electrons": 0, "masses_amu": {"Mg": 24.3}, "1e20_per_cm3_as_percent_of_the_atoms": 0.1}, "series": ["Defects between the atoms in AlN, at a charge of +2, as scatterers of heat", "Mg between the atoms in AlN, at each charge, as a scatterer of heat", "Mg between the atoms in different crystals, at a charge of +2, as a scatterer of heat"], "method": {"programs": "VASP 6.6.1 for the forces, phono3py 4.13 for three-phonon scattering and the Boltzmann equation, FourPhonon 1.3 for four-phonon scattering, and our own scripts for the sum over the three lowest branches, isotope scattering (by Tamura's formula), relaxations, force constants and T-matrix", "steps": ["The defect's spin and starting structure were taken from a separate search of ours in VASP, among several structures. By that search's energies in r²SCAN, set against HSE06's band edges, this is its stable charge for Fermi levels from 0 to 4.87 eV above the valence-band top, in a gap of 5.6 eV.", "It was relaxed in r²SCAN in supercells of 72 and 192 sites, and from r²SCAN's structure in HSE06 and in PBEsol in 72, each at that method's own lattice constants, in a uniform background charge. Since one k-point can distort a defect in the small supercell, r²SCAN relaxed it there with 3 symmetric ones, and the force that one alone then leaves was taken out of the other two methods' relaxations. Its distances and stretching constants are given for the large supercell in r²SCAN, and for the small one in the other two.", "In each of those, force constants were calculated for the guest and its first neighbours, and for any far-moved or spin-bearing atoms and their neighbours, by moves of ±0.02 Å, with symmetry used for equivalent atoms. HSE06 and PBEsol take the change from the small supercell to the large one from r²SCAN. Further out, to about 9 Å, the change in the force constants comes from the defect's strain and the pure crystal's third-order constants.", "Each phonon's rate of scattering is the T-matrix's, which holds to all orders for one defect in an endless crystal (after Mingo and others, 2010). It's averaged over the defect's orientations, multiplied by the concentration, and added to the phonon's other rates. A rate that is given for a frequency is a weighted mean over the phonons within about 12% of it, each scaled to it as the fourth power (or within about 20% and as the square, for the pure crystal's). So near a sharp resonance it can be far from the rate at that very frequency. Mass and bonds interfere, so their separate parts don't add up to the whole. A resonance here is a frequency at which one scattering channel's phase shift rises through an odd multiple of π/2, where that channel scatters as strongly as it can. It may be sharp or very broad, and is counted only if the shift goes on by at least 0.1π before it falls back. The shifts are found with the crystal's spectrum smoothed over about 0.2% of its highest frequency, so a resonance that needs a sharper feature of that spectrum, such as a flat band's edge, isn't counted. In 200 tests on coarser grids of frequencies and wavevectors, 96% gave the same result within 3%. In the others the lowest resonance moved by up to 60%, or was found on only one grid.", "The pure crystal was relaxed in each method, at 0 K and with no thermal expansion. HSE06's was relaxed in r²SCAN with the hybrid's change in the forces and stress added, as found in a supercell of 72 atoms.", "Its harmonic force constants come from moving each atom by ±0.02 Å, in r²SCAN in a supercell of 192 atoms. HSE06's and PBEsol's are those, plus the method's own difference from r²SCAN in 72 atoms. Each supercell has one k-point, away from Γ, and a cutoff of 420 eV. The dipoles' long-range part has VASP's Born charges in PBEsol, and the electronic permittivity in r²SCAN from our DFT code. It's multiplied by 1.01 in HSE06 and 0.92 in PBEsol, as fitted to their distant force constants.", "Its third- and fourth-order constants were fitted to the forces in small, randomly shaken supercells, in r²SCAN and in PBEsol. HSE06 has no fit of its own. It takes r²SCAN's, with the third order multiplied by 0.99, the ratio of the two methods' cubic forces in one shaken supercell.", "The conductivity is the lattice's alone, with three-phonon, four-phonon and natural isotope scattering, and is a mean over directions unless one is named. Relaxation times were summed over a mesh of 10,625 wavevectors, except in the three lowest branches, which our own script summed over 6,000 distinct ones that crowd towards Γ. There the three- and four-phonon rates are interpolated, with the three-phonon ones near Γ calculated on meshes two and four times as fine. For longer waves than were calculated, both are taken to fall as the square of the frequency. What the full solution of the Boltzmann equation adds to the relaxation times' result was taken from a mesh of 2,025 wavevectors, and the tunnelling between branches was added."], "known_error": "This method missed our pass mark against measurements at 300 K. For 11 impurities that give few free carriers, r²SCAN's added thermal resistivity is typically off by a factor of 1.6, either way, where the mark was 1.5. The worst three are off by 2.5 to 3, and the conductivity itself typically by 22%. Of 21 pairs of their samples that differ clearly, 15 are in the right order. A twelfth impurity gave no result. No interstitial is in that check. It's much worse for dopants that give free carriers. For five in Si, 3C-SiC and GaN, the measured added resistivity is typically four times r²SCAN's, and can be far more, probably because the carriers' own scattering is left out. So these values aren't those of a crystal with that many free carriers. The change in the force constants is cut off beyond the nearest atoms, in every method alike. Against r²SCAN's own forces for a frozen sound wave, on ten dopants, that put the bonds' part of the scattering off by about 10% in the middle of the acoustic band, and by a typical factor of 1.5 (2.7 at worst) at the lowest frequencies tested, either way. Against published calculations of 12 defects, r²SCAN's added resistivity is within 40% for nine. For three shallow dopants it's about two to four times smaller than theirs, which we haven't explained."}, "results": {"r²SCAN": {"mean_conductivity_at_300_K_without_free_carriers_W_per_m_K": {"pure": 339, "1e17 per cm³": 339, "1e18 per cm³": 334, "1e19 per cm³": 297, "1e20 per cm³": 180, "1e21 per cm³": 71.5}, "defects_per_cm3_that_lower_it_by": {"a tenth": 7.6e+18, "half": 1.2e+20}, "with_1e20_defects_per_cm3": {"fall_at_300_K_percent": 47, "added_thermal_resistivity_at_300_K_m_K_per_kW": 2.6, "conductivity_at_300_K_with_part_of_the_scattering_W_per_m_K": {"the change of the bonds alone, as if the guest had no mass": 192}, "other_conductivities_W_per_m_K": {"across c, at 300 K": {"pure": 347, "with_defects": 186}, "along c, at 300 K": {"pure": 324, "with_defects": 166}, "at 200 K": {"pure": 724, "with_defects": 291}, "at 400 K": {"pure": 219, "with_defects": 133}, "at 600 K": {"pure": 129, "with_defects": 90.3}, "with boundaries that limit free paths to 20 nm, at 300 K": {"pure": 36.8, "with_defects": 26.1}, "with boundaries that limit free paths to 100 nm, at 300 K": {"pure": 103, "with_defects": 54.3}, "with boundaries that limit free paths to 1000 nm, at 300 K": {"pure": 227, "with_defects": 105}}, "below_which_half_of_the_heat_is_carried_by_relaxation_times_at_300_K": {"frequency_THz": {"pure": 5.4}, "free_path_nm": {"pure": 280}}, "mean_scattering_rates_of_phonons_at_300_K_per_ns": {"2 THz": {"by_the_defects": 0.3, "by_their_bonds_alone": 0.19, "in_the_pure_crystal": 3.2}, "3 THz": {"by_the_defects": 1.8, "by_their_bonds_alone": 1.1, "in_the_pure_crystal": 7.0}, "4 THz": {"by_the_defects": 6.5, "by_their_bonds_alone": 3.9, "in_the_pure_crystal": 13}, "6 THz": {"by_the_defects": 130, "by_their_bonds_alone": 110, "in_the_pure_crystal": 32}, "8 THz": {"by_the_defects": 140, "by_their_bonds_alone": 120, "in_the_pure_crystal": 63}, "12 THz": {"by_the_defects": 200, "by_their_bonds_alone": 190, "in_the_pure_crystal": 150}}}, "lowest_resonance": {"frequency_THz": 6.0}, "the_guest's_neighbours": [{"to": "3 N", "distance_Å": 2.0, "stretching_constant_eV_per_Å2": 6.3}, {"to": "3 N", "distance_Å": 2.27, "stretching_constant_eV_per_Å2": -0.5}, {"to": "3 Al", "distance_Å": 2.28, "stretching_constant_eV_per_Å2": 10.5}], "principal_stiffnesses_against_moving_that_atom_alone_eV_per_Å2": {"Mg": [16.5, 22.8, 22.8]}}, "HSE06": {"mean_conductivity_at_300_K_without_free_carriers_W_per_m_K": {"pure": 334, "1e17 per cm³": 334, "1e18 per cm³": 329, "1e19 per cm³": 293, "1e20 per cm³": 177, "1e21 per cm³": 70.7}, "defects_per_cm3_that_lower_it_by": {"a tenth": 7.7e+18, "half": 1.2e+20}, "with_1e20_defects_per_cm3": {"fall_at_300_K_percent": 47, "added_thermal_resistivity_at_300_K_m_K_per_kW": 2.6, "conductivity_at_300_K_with_part_of_the_scattering_W_per_m_K": {"the change of the bonds alone, as if the guest had no mass": 190}, "other_conductivities_W_per_m_K": {"across c, at 300 K": {"pure": 342, "with_defects": 184}, "along c, at 300 K": {"pure": 320, "with_defects": 165}, "at 200 K": {"pure": 712, "with_defects": 286}, "at 400 K": {"pure": 216, "with_defects": 132}, "at 600 K": {"pure": 127, "with_defects": 89.5}, "with boundaries that limit free paths to 20 nm, at 300 K": {"pure": 36.8, "with_defects": 26.1}, "with boundaries that limit free paths to 100 nm, at 300 K": {"pure": 102, "with_defects": 54.0}, "with boundaries that limit free paths to 1000 nm, at 300 K": {"pure": 224, "with_defects": 105}}, "below_which_half_of_the_heat_is_carried_by_relaxation_times_at_300_K": {"frequency_THz": {"pure": 5.3}, "free_path_nm": {"pure": 280}}, "mean_scattering_rates_of_phonons_at_300_K_per_ns": {"2 THz": {"by_the_defects": 0.32, "by_their_bonds_alone": 0.2, "in_the_pure_crystal": 3.3}, "3 THz": {"by_the_defects": 1.9, "by_their_bonds_alone": 1.2, "in_the_pure_crystal": 7.1}, "4 THz": {"by_the_defects": 6.9, "by_their_bonds_alone": 4.1, "in_the_pure_crystal": 14}, "6 THz": {"by_the_defects": 130, "by_their_bonds_alone": 110, "in_the_pure_crystal": 32}, "8 THz": {"by_the_defects": 140, "by_their_bonds_alone": 130, "in_the_pure_crystal": 65}, "12 THz": {"by_the_defects": 200, "by_their_bonds_alone": 190, "in_the_pure_crystal": 150}}}, "lowest_resonance": {"frequency_THz": 6.0}, "the_guest's_neighbours": [{"to": "3 N", "distance_Å": 2.0, "stretching_constant_eV_per_Å2": 6.5}, {"to": "3 Al", "distance_Å": 2.27, "stretching_constant_eV_per_Å2": 10.7}, {"to": "3 N", "distance_Å": 2.29, "stretching_constant_eV_per_Å2": -0.6}], "principal_stiffnesses_against_moving_that_atom_alone_eV_per_Å2": {"Mg": [16.3, 22.6, 22.6]}}, "PBEsol": {"mean_conductivity_at_300_K_without_free_carriers_W_per_m_K": {"pure": 308, "1e17 per cm³": 308, "1e18 per cm³": 303, "1e19 per cm³": 269, "1e20 per cm³": 159, "1e21 per cm³": 61.5}, "defects_per_cm3_that_lower_it_by": {"a tenth": 7.3e+18, "half": 1.1e+20}, "with_1e20_defects_per_cm3": {"fall_at_300_K_percent": 48, "added_thermal_resistivity_at_300_K_m_K_per_kW": 3.0, "conductivity_at_300_K_with_part_of_the_scattering_W_per_m_K": {"the change of the bonds alone, as if the guest had no mass": 170}, "other_conductivities_W_per_m_K": {"across c, at 300 K": {"pure": 314, "with_defects": 164}, "along c, at 300 K": {"pure": 297, "with_defects": 148}, "at 200 K": {"pure": 644, "with_defects": 248}, "at 400 K": {"pure": 201, "with_defects": 120}, "at 600 K": {"pure": 118, "with_defects": 82.3}, "with boundaries that limit free paths to 20 nm, at 300 K": {"pure": 35.5, "with_defects": 25.1}, "with boundaries that limit free paths to 100 nm, at 300 K": {"pure": 97.6, "with_defects": 51.2}, "with boundaries that limit free paths to 1000 nm, at 300 K": {"pure": 211, "with_defects": 96.9}}, "below_which_half_of_the_heat_is_carried_by_relaxation_times_at_300_K": {"frequency_THz": {"pure": 5.2}, "free_path_nm": {"pure": 260}}, "mean_scattering_rates_of_phonons_at_300_K_per_ns": {"2 THz": {"by_the_defects": 0.4, "by_their_bonds_alone": 0.26, "in_the_pure_crystal": 3.7}, "3 THz": {"by_the_defects": 2.4, "by_their_bonds_alone": 1.5, "in_the_pure_crystal": 7.8}, "4 THz": {"by_the_defects": 9.2, "by_their_bonds_alone": 5.7, "in_the_pure_crystal": 15}, "6 THz": {"by_the_defects": 130, "by_their_bonds_alone": 120, "in_the_pure_crystal": 36}, "8 THz": {"by_the_defects": 160, "by_their_bonds_alone": 140, "in_the_pure_crystal": 70}, "12 THz": {"by_the_defects": 200, "by_their_bonds_alone": 190, "in_the_pure_crystal": 180}}}, "lowest_resonance": {"frequency_THz": 5.5}, "the_guest's_neighbours": [{"to": "3 N", "distance_Å": 2.0, "stretching_constant_eV_per_Å2": 6.3}, {"to": "3 Al", "distance_Å": 2.28, "stretching_constant_eV_per_Å2": 10.3}, {"to": "3 N", "distance_Å": 2.29, "stretching_constant_eV_per_Å2": -0.5}], "principal_stiffnesses_against_moving_that_atom_alone_eV_per_Å2": {"Mg": [15.7, 21.7, 21.7]}}}, "agreement": "At 300 K, 1e20 of these defects per cm³ lower the mean conductivity by 47% in r²SCAN, 47% in HSE06 and 48% in PBEsol. So the methods agree closely on the added resistivity, whose largest value is 1.16 times the smallest. The lowest resonance is at 6.0 THz in r²SCAN, 6.0 THz in HSE06 and 5.5 THz in PBEsol.", "structure": {"host": {"cell_in_Å": {"r²SCAN": {"a": 3.105, "c": 4.976}, "HSE06": {"a": 3.104, "c": 4.975}, "PBEsol": {"a": 3.113, "c": 4.982}}, "sites_in_r²SCAN": [["Al", "2b", 0.3333, 0.6667, 0.0017], ["N", "2b", 0.3333, 0.6667, 0.3833]], "starting_structure": "a measured one from the Crystallography Open Database"}, "the_guest's_place_in_r²SCAN_as_fractions_of_the_cell": [0.0, 0.0, 0.184], "nearby_atoms_in_r²SCAN_in_Å_from_the_guest_with_x_along_a_and_y_in_the_plane_of_a_and_b": [["Mg", 0.0, 0.0, 0.0], ["N", -1.53, -0.88, 0.94], ["N", 1.53, -0.88, 0.94], ["N", 0.0, 1.77, 0.94], ["N", 0.0, -1.74, -1.46], ["N", -1.51, 0.87, -1.46], ["N", 1.51, 0.87, -1.46], ["Al", -1.74, -1.0, -1.08], ["Al", 1.74, -1.0, -1.08], ["Al", 0.0, 2.01, -1.08], ["Al", 0.0, -1.89, 1.67], ["Al", -1.64, 0.95, 1.67], ["Al", 1.64, 0.95, 1.67]]}, "notes": {"on all the methods": ["These values are for this defect alone, spread at random, with no clusters or precipitates. The higher concentrations may be far more than the crystal can dissolve.", "A charged defect comes with free carriers or with other defects that balance its charge, and their own scattering is left out, as is any heat that carriers conduct. For a shallow dopant, the free carriers can scatter more than the dopant does.", "The charge's pull on the ions is included only within the supercell. In 16 tests in r²SCAN, carrying it on to 11 Å by Coulomb's law typically raised the added resistivity by about 10% (from −4 to +21%), so it's probably a little low here, unless other charges screen that pull. The rates at the lowest frequencies typically rose by half, and at most nearly threefold, while some others fell. In 56 more tests it moved the lowest resonance by over 10% in about a tenth, and at most by a factor of two.", "Spin–orbit coupling is left out.", "In r²SCAN, the added resistivity at 1e20 per cm³ changes by 1.8% without the finest mesh of wavevectors, by relaxation times.", "The pure crystal's own force constants and scattering rates were calculated once beforehand, in 203 core-hours, which the runs below leave out.", "VASP prints its BRMIX warning once in a charged cell's first, rough run, since that starts from neutral atoms' density. That one is harmless."]}, "run_times": ["r²SCAN relaxation in VASP, 2 runs (73 to 193 atoms): 508 to 1,130 s each on 32 vCPUs (AMD EPYC).", "r²SCAN relaxation in VASP (73 atoms): 66 s on 16 vCPUs (AMD EPYC).", "r²SCAN force constants in VASP (73 atoms): 1,262 s on 16 vCPUs (AMD EPYC).", "the change in the force constants, and the supercell's stability, 4 runs: 1 to 3 s each on 4 vCPUs (AMD EPYC, Intel Xeon).", "r²SCAN force constants in VASP, 3 runs (193 atoms): 1,191 to 1,854 s each on 32 vCPUs (AMD EPYC).", "the T-matrix, and the Boltzmann equation in phono3py, 3 runs: 201 to 257 s each on 16 vCPUs (AMD EPYC, Intel Xeon).", "the scattering's phase shifts, for any resonances, 3 runs: 60 to 74 s each on 16 vCPUs (AMD EPYC).", "HSE06 relaxation in VASP (73 atoms): 303 s on 16 vCPUs (AMD EPYC).", "HSE06 force constants in VASP (73 atoms): 1,983 s on 16 vCPUs (AMD EPYC).", "PBEsol relaxation in VASP (73 atoms): 70 s on 16 vCPUs (AMD EPYC).", "PBEsol force constants in VASP (73 atoms): 445 s on 16 vCPUs (AMD EPYC)."]}